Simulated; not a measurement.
{"formula": "SrMg2Au4", "space_group": "I4/mmm", "property": "orbital make-up of the electronic states", "method": {"name": "r²SCAN, with Löwdin's projections of the states", "program": "our DFT code", "known_error": "In our tests on 61 crystals, our DFT code and VASP agreed within 0.05 eV on a centre and 1 point on a share nine times in ten, but another choice of orbitals often changes a share by 10 to 60% of itself, and typically moves a centre by 0.1 eV, or by 0.3 for an early metal's d and 0.7 for a metal's p."}, "notes": ["Our DFT code projects the states on free atoms' orbitals, made orthogonal by Löwdin's method, and our own script averages over energy, so counts and shares are approximate.", "A shell's centre is the mean energy of the middle 80% of its filled states, over all its element's atoms, and its marks are the means around their 10% and 90% points. Its count includes its share of the bonds, so a formally empty shell has one too.", "Energies are from the Fermi level, and states are counted down to −12 eV. A shell may have gaps between its marks, so its centre is a mean and needn't be a level. Weight in a distant band can pull a mark far out, and the centre too.", "Densities of states are of both spins, and are converged to about 5%, except beside narrow peaks and in dips. Those at the Fermi level are averaged over about 0.1 eV, so beside a steep edge they take in its tail.", "The empty d shell of Sr is projected on for the shares, and not for the counts.", "The d shell of Sr is wide enough to take in part of the neighbours' states, so its weight at the Fermi level can be too high.", "These states are calculated without spin–orbit coupling, which would split Au 5d."], "caution": "Some of these results are doubtful; see the notes after them.", "structure": {"cell": {"a": 7.126, "c": 5.651}, "sites": [["Sr", "2a", 0, 0, 0], ["Mg", "4d", 0, 0.5, 0.25], ["Au", "8h", 0.3029, 0.3029, 0]], "relaxed_in": "r²SCAN", "starting_structure": "a calculated one from the Alexandria database"}, "values": {"filled_shells": {"Au 5d": {"electrons_per_atom": 9.8, "centre_eV": -4.7, "lower_mark_eV": -5.8, "upper_mark_eV": -3.3}}, "states_at_the_fermi_level_per_eV_per_atom": 0.22, "mean_states_per_eV_per_atom_in_ranges_from_the_fermi_level": {"−1.5 to 0 eV": 0.26, "−0.3 to 0 eV": 0.2, "0 to 0.3 eV": 0.38, "0 to 1.5 eV": 0.36}, "shares_at_the_fermi_level_percent": {"Sr 4d": 21, "Au 5d": 8, "the rest": 71}, "states_at_the_fermi_level_per_eV_per_atom_of_its_element": {"Sr 4d": 0.32, "Au 5d": 0.031}}, "ground_state": {"method": "r²SCAN", "program": "our DFT code", "energy_above_hull_meV_per_atom": 22, "magnetic_order": "none"}, "notes_on_the_results": {"notes": ["Within 1.5 eV of the Fermi level the density of states, per eV and atom and averaged over about 0.1 eV, is highest (0.43) at +0.20 eV. Within 1.5 eV of the Fermi level it is lowest (0.19) at −0.10 eV.", "The rest of the states lies in shells that aren't named, such as most elements' outer s, or in no orbital, as between the atoms. At the Fermi level it is so large that the named shells are a poor description. Most metals' empty p shells aren't projected on, so their neighbours' counts and shares take in part of that weight."]}, "run_times": {"this_property": ["Our DFT code, r²SCAN single point with density of states, 2 runs (7 atoms, 8×8×8 k-mesh, 15×15×15 k-mesh for the density of states): 10 to 16 s each on 16 vCPUs (AMD EPYC).", "Of these, the runs added for the analysis of the shells (methods run: r²SCAN) used 4.3 vCPU-minutes.", "Of these, the runs added for the analysis of the Fermi level (methods run: r²SCAN) used 2.7 vCPU-minutes.", "A calculation may also rest on runs that weren't added for it."]}}